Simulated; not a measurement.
{"formula": "PbPo", "space_group": "Fm-3m", "property": "lattice thermal conductivity", "of": {"temperature_K": 300}, "method": {"name": "the phonons' Boltzmann equation with three-phonon, four-phonon and isotope scattering, and wave-like tunnelling between branches, on forces from r²SCAN+rVV10", "program": "The DFT code, phono3py 4.13 and FourPhonon 1.3, with our own scripts for the force constants", "known_error": "In our test of r²SCAN near 300 K on 7 crystals with such strongly damped phonons, it was typically a factor of 1.4 from the measured value, and mostly too low."}, "notes": ["The conductivity is a mean over directions, for the perfect lattice as it is at 0 K, whether or not that survives to this temperature.", "The force constants were fitted to the forces in 72 randomly displaced supercells, with Born charges found by perturbation theory with r²SCAN.", "The strongest bonds set the cubic forces' share, which says little of a loosely held atom.", "The carriers' medians are weighted by the heat that each mode carries, and that of the free path needn't be the product of the other two. These medians follow whichever modes still carry the heat, so more scattering can raise them.", "Branches are counted from the lowest at each wavevector.", "The phonons' mesh has 9,261 wavevectors, and a listed mode's share of the heat is that of all its equivalent wavevectors together. The modes nearest Γ also stand for the longer waves that the mesh misses, so their shares, and those of the lowest frequencies, depend on the mesh. The four-phonon rates are sampled at random, so the lifetime and share of a mode that is scattered mostly that way can be far off.", "Tunnelling between branches is in the conductivity, and is left out of the shares of the heat and of the medians.", "Po is taken as one isotope, and the defects that radioactive decay leaves in a real crystal, which lower its conductivity, are left out.", "Wavevectors q are in the reciprocal axes of the conventional cell.", "The vibrations are calculated without spin–orbit coupling, which can shift them with such heavy atoms.", "The remaining notes are on the crystal's structure and ground state.", "Rough estimates, from structures that learned potentials relaxed, put some other structures of this formula higher, and DFT didn't calculate them.", "Nearly all the compounds of Po from which the hull is built are copies of like elements' compounds, so a missing competing phase is likelier than usual.", "Without spin–orbit coupling, the gap in r²SCAN+rVV10 of a compound of Pb, Bi or Po can be far wider than the real one, as it is in PbTe and Bi₂Te₃.", "With spin–orbit coupling a gap in r²SCAN+rVV10 is usually too narrow, so it needn't be nearer the real one than the gap without."], "caution": "Some of these results are doubtful; see the notes after them.", "values": {"conductivity_W_per_m_K": 1.8, "isotopically_pure_conductivity_W_per_m_K": 1.8, "conductivity_in_100_nm_grains_W_per_m_K": 1.6, "frequency_below_which_heat_is_carried_in_100_nm_grains_cm-1": {"50%": 35, "90%": 69}, "percent_of_heat_by_the_lowest_three_branches_in_100_nm_grains": 82, "lattice_thermal_diffusivity_mm2_per_s": 1.6, "isochoric_heat_capacity_MJ_per_m3_K": 1.14, "heat_carriers": {"median_free_path_nm": 5.5, "median_speed_km_per_s": 1.6, "median_lifetime_ps": 3.1, "percent_of_heat_capacity_that_carries_half_the_heat": 13}, "frequency_below_which_heat_is_carried_cm-1": {"50%": 33, "90%": 68}, "percent_of_heat_by_frequency_cm-1": {"0 to 20": 14, "20 to 30": 25, "30 to 40": 24, "40 to 50": 13, "50 to 60": 8, "60 to 70": 8, "70 to 80": 6, "over 80": 3}, "percent_of_heat_by_branch": {"1": 33, "2": 29, "3": 21, "4": 5, "5": 7, "6": 4}, "modes_that_carry_the_most_heat": [{"branch": 3, "at": "q = (1/21, 1/21, 1/21)", "equivalent_wavevectors": 8, "frequency_cm-1": 10, "speed_km_per_s": 2.4, "lifetime_ps": 70, "percent_of_heat": 2.3}, {"branch": 1, "at": "q = (5/21, 1/7, 1/21)", "equivalent_wavevectors": 48, "frequency_cm-1": 15, "speed_km_per_s": 1.6, "lifetime_ps": 13, "percent_of_heat": 0.7}, {"branch": 3, "at": "q = (1/7, 1/21, 1/21)", "equivalent_wavevectors": 24, "frequency_cm-1": 24, "speed_km_per_s": 3.1, "lifetime_ps": 5.8, "percent_of_heat": 0.6}, {"branch": 2, "at": "q = (1/7, 1/21, 1/21)", "equivalent_wavevectors": 24, "frequency_cm-1": 11, "speed_km_per_s": 1.9, "lifetime_ps": 15, "percent_of_heat": 0.6}, {"branch": 3, "at": "q = (2/21, 2/21, 0)", "equivalent_wavevectors": 12, "frequency_cm-1": 18, "speed_km_per_s": 2.7, "lifetime_ps": 14, "percent_of_heat": 0.6}, {"branch": 2, "at": "q = (1/3, 1/7, 1/21)", "equivalent_wavevectors": 48, "frequency_cm-1": 26, "speed_km_per_s": 2.3, "lifetime_ps": 5.5, "percent_of_heat": 0.6}, {"branch": 1, "at": "q = (2/7, 4/21, 2/21)", "equivalent_wavevectors": 48, "frequency_cm-1": 21, "speed_km_per_s": 2.0, "lifetime_ps": 6.7, "percent_of_heat": 0.6}, {"branch": 2, "at": "q = (5/21, 1/7, 1/21)", "equivalent_wavevectors": 48, "frequency_cm-1": 24, "speed_km_per_s": 2.3, "lifetime_ps": 4.8, "percent_of_heat": 0.5}], "heat_capacity_weighted_anharmonic_linewidth_percent_of_frequency": 6.5, "cubic_forces_at_classical_thermal_displacements_percent_of_harmonic": 29, "four_phonon_percent_of_heat_carrying_phonons_scattering": 21, "tunnelling_percent_of_conductivity": 6}, "structure": {"cell": {"a": 6.618}, "sites": [["Pb", "4a", 0, 0, 0], ["Po", "4b", 0.5, 0.5, 0.5]], "relaxed_in": "r²SCAN+rVV10", "starting_structure": "a measured one from the Crystallography Open Database"}, "ground_state": {"method": "r²SCAN+rVV10", "program": "dft", "energy_above_hull_meV_per_atom": 0, "magnetic_order": "none"}, "notes_on_the_results": {"notes": ["The conductivity would be 38% higher without four-phonon scattering, and 11% lower in the relaxation-time approximation.", "Our own correction for the longest sound waves, which phono3py's mesh samples poorly, gives 2% of the conductivity.", "The grains' walls are taken to scatter every phonon. The conductivity in grains includes 0.11 W/(m K) of tunnelling, which was calculated again with the walls' scattering added to the modes' widths.", "Tunnelling isn't calculated again for the mean values without four-phonon scattering and with one isotope of each element, but is held at 0.11 W/(m K).", "By the fitted force constants, the lowest optical mode at Γ is 24 cm⁻¹, with 50% of its kinetic energy on Pb and 50% on Po; and the lowest mode of the waves that double the cell, at X, is 16 cm⁻¹, moving the atoms mostly across the wavevector, with 76% of its kinetic energy on Pb and 24% on Po. Under 40 cm⁻¹ the fit can be off by tens of cm⁻¹, and can hide a weak instability. A mode can be low because its atoms are heavy, so these shares needn't show which atom is held most loosely.", "At 300 K its phonons are strongly damped. Heat then also shifts their frequencies, which is left out, and can change the value by a third or more.", "A separate calculation of its harmonic spectrum, by frozen waves, found no imaginary mode at its own wavevectors."]}, "run_times": {"this_property": ["Drawing of randomly displaced supercells: 1 s on 4 vCPUs (AMD EPYC).", "r²SCAN+rVV10 single point, 35 runs: from 57 s (16 atoms, 36 k-points) to 16 min (30 atoms, 18 k-points) on 4 vCPUs, summing to 2.2 h.", "r²SCAN+rVV10 single point, 6 runs: from 6 s (30 atoms, 3×3×3 k-mesh) to 7 s (32 atoms, 20 k-points) on one H100 GPU, summing to 36 s.", "r²SCAN+rVV10 single point, 35 runs: from 17 s (18 atoms, 20 k-points) to 99 s (32 atoms, 18 k-points) on 16 vCPUs, summing to 31 min.", "r²SCAN DFPT permittivity and Born charges with their ground state (2 atoms, 8×8×8 k-mesh, 12×12×12 non-uniform k-mesh for the field's response in a reduced basis): 85 s on 4 vCPUs (Intel Xeon Platinum 8375C).", "phono3py and FourPhonon, phonon Boltzmann transport with three-phonon scattering and randomly sampled four-phonon processes, after a fit of force constants to given forces (2 atoms, 9,261 three-phonon q-points): 91 s on 16 vCPUs (Intel Xeon).", "Together these used 17 vCPU-hours and 36 s of an H100."]}}